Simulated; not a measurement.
{"series": "Binding of C₃H₂O₄²⁻, to give Co(III) with n × malonate, at a net charge of +3 − 2n", "what_changes": "the number of ligands, n", "about": "These values are gathered from the members' own records, and the series may have further members that aren't given here. A pair of members is compared in the methods that have both. The methods disagree on it if two put it in opposite orders, each by more than any stated margin, and it's otherwise too close to tell if one is within that margin. Signs are counted likewise. A percentage is null where the mean size is within the margin. Agreement between methods doesn't show that they're right.", "quantities": [{"quantity": "log₁₀ K of binding, with 12 outer waters", "methods_and_checks": ["Single points in def2-TZVPD and SMD water, with any CCSD(T) in a local approximation (DLPNO) and near its basis limit, on B3LYP-D4's structures and vibrations of the lowest forms that a learned potential proposed, at 25 °C. Any CCSD(T) has ωB97M-V's outer waters. All methods share their arrangements, which scatter by about 6 kJ/mol a solute, so small differences between members may be chance. Against 553 binding constants that were measured, or follow from measured constants, ωB97M-V's values with 12 outer waters were 2.5 powers of ten off on average (50% of their mean size), with a mean error of +1.8. The other methods' average misses were: PBE0-D3(BJ) 3.3, r²SCAN-D4 2.9, CCSD(T) 2.5 (on 131). Between like-charged cases that differ only in the ion or the ligand, the 2741 changes were off by 67% of their measured mean size, and 92% of the 1754 of a power of ten or more had the right sign. Within one oxidation state, the 2708 changes were off by 67% of their measured mean size, and 92% of the 1736 of a power of ten or more had the right sign. The check of ωB97M-V, whose marks were 2 powers of ten, 50% and 85%, was missed."], "members": [{"member": "n = 1", "note": "[Co(H₂O)₆]³⁺ + C₃H₂O₄²⁻ ⇌ [Co(C₃H₂O₄)(H₂O)₄]⁺ + 2 H₂O. Its record lists a doubt.", "ωB97M-V": 14.2, "PBE0-D3(BJ)": 15.8, "r²SCAN-D4": 16.2, "CCSD(T)": 18.8}, {"member": "n = 2", "note": "[Co(C₃H₂O₄)(H₂O)₄]⁺ + C₃H₂O₄²⁻ ⇌ [Co(C₃H₂O₄)₂(H₂O)₂]⁻ + 2 H₂O. Its record lists a doubt.", "ωB97M-V": 7.2, "PBE0-D3(BJ)": 7.7, "r²SCAN-D4": 7.4}], "agreement": {"margin": 0.5, "all methods": {"on_each_member's_sign": {"agree": 2, "disagree": 0}, "on_each_pair's_order": {"agree": 1, "disagree": 0}}, "PBE0-D3(BJ) against ωB97M-V": {"on_each_member's_sign": {"agree": 2, "disagree": 0}, "on_each_pair's_order": {"agree": 1, "disagree": 0}, "mean_difference": 1.05, "mean_absolute_difference_as_percent_of_the_mean_size": 9.8, "mean_absolute_difference_in_changes_between_members_as_percent_of_their_mean_size": 15.7}, "r²SCAN-D4 against ωB97M-V": {"on_each_member's_sign": {"agree": 2, "disagree": 0}, "on_each_pair's_order": {"agree": 1, "disagree": 0}, "mean_difference": 1.1, "mean_absolute_difference_as_percent_of_the_mean_size": 10.3, "mean_absolute_difference_in_changes_between_members_as_percent_of_their_mean_size": 25.7}}}, {"quantity": "log₁₀ K of binding, with no outer waters", "methods_and_checks": ["Single points in def2-TZVPD and SMD water, with any CCSD(T) in a local approximation (DLPNO) and near its basis limit, on B3LYP-D4's structures and vibrations of the lowest forms that a learned potential proposed, at 25 °C. Each species' form was chosen by ωB97M-V, allowing for outer waters, and so needn't be its lowest without them, or in another method. Against 553 binding constants that were measured, or follow from measured constants, ωB97M-V's values with no outer waters were 9.3 powers of ten off on average (185% of their mean size), with a mean error of +9.3. The other methods' average misses were: PBE0-D3(BJ) 10.0, r²SCAN-D4 10.1, LC-ωPBE-D3(BJ) 10.4, CCSD(T) 9.1 (on 188). Between like-charged cases that differ only in the ion or the ligand, the 2741 changes were off by 121% of their measured mean size, and 93% of the 1754 of a power of ten or more had the right sign. Within one oxidation state, the 2708 changes were off by 120% of their measured mean size, and 93% of the 1736 of a power of ten or more had the right sign. The check of ωB97M-V, whose marks were 2 powers of ten, 50% and 85%, was missed."], "members": [{"member": "n = 1", "note": "[Co(H₂O)₆]³⁺ + C₃H₂O₄²⁻ ⇌ [Co(C₃H₂O₄)(H₂O)₄]⁺ + 2 H₂O. Its record lists a doubt.", "ωB97M-V": 30.5, "PBE0-D3(BJ)": 31.7, "r²SCAN-D4": 33.2, "LC-ωPBE-D3(BJ)": 31.5, "CCSD(T)": 35.1}, {"member": "n = 2", "note": "[Co(C₃H₂O₄)(H₂O)₄]⁺ + C₃H₂O₄²⁻ ⇌ [Co(C₃H₂O₄)₂(H₂O)₂]⁻ + 2 H₂O. Its record lists a doubt.", "ωB97M-V": 21.9, "PBE0-D3(BJ)": 21.9, "r²SCAN-D4": 22.9, "LC-ωPBE-D3(BJ)": 22.3}], "agreement": {"margin": 0.5, "all methods": {"on_each_member's_sign": {"agree": 2, "disagree": 0}, "on_each_pair's_order": {"agree": 1, "disagree": 0}}, "PBE0-D3(BJ) against ωB97M-V": {"on_each_member's_sign": {"agree": 2, "disagree": 0}, "on_each_pair's_order": {"agree": 1, "disagree": 0}, "mean_difference": 0.6, "mean_absolute_difference_as_percent_of_the_mean_size": 2.3, "mean_absolute_difference_in_changes_between_members_as_percent_of_their_mean_size": 14.0}, "r²SCAN-D4 against ωB97M-V": {"on_each_member's_sign": {"agree": 2, "disagree": 0}, "on_each_pair's_order": {"agree": 1, "disagree": 0}, "mean_difference": 1.85, "mean_absolute_difference_as_percent_of_the_mean_size": 7.1, "mean_absolute_difference_in_changes_between_members_as_percent_of_their_mean_size": 19.8}, "LC-ωPBE-D3(BJ) against ωB97M-V": {"on_each_member's_sign": {"agree": 2, "disagree": 0}, "on_each_pair's_order": {"agree": 1, "disagree": 0}, "mean_difference": 0.7, "mean_absolute_difference_as_percent_of_the_mean_size": 2.7, "mean_absolute_difference_in_changes_between_members_as_percent_of_their_mean_size": 7.0}}}, {"quantity": "the product's shortest bond from the centre to that ligand, in Å", "methods_and_checks": ["B3LYP-D4 in C-PCM water, with no outer waters. Each species' form was chosen by ωB97M-V, allowing for outer waters, and so needn't be its lowest without them, or in another method."], "members": [{"member": "n = 1", "note": "In [Co(C₃H₂O₄)(H₂O)₄]⁺.", "B3LYP-D4": 1.854}, {"member": "n = 2", "note": "In [Co(C₃H₂O₄)₂(H₂O)₂]⁻.", "B3LYP-D4": 1.869}]}]}